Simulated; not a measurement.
{"material": "amorphous SiO₂/largely crystalline HfO₂ with an oxide layer of 50% Mg and 50% V, at 3.6×10¹⁴ cations/cm²", "family": "thinner and thicker dipole layers between amorphous silica and largely crystalline hafnia", "design": {"dopant": "V", "codopant": "Mg", "share": 50, "cations": 4}, "added_cations_1e14_per_cm2": {"Mg": 1.81, "V": 1.81}, "method": "Learned potentials made this structure. NEP89 quenched the two films, and PET-MAD relaxed them, and then, with every mass set to 25 u, melted the middle of the stack at 5000 K, held it at 3200 K for 4.5 ps, cooled it to 1400 K in 9 ps and then to 100 K, and relaxed it. r²SCAN at 500 eV (PAW, Γ point, dipole correction) then relaxed it for up to 12 steps, towards 0.12 eV/Å. Atoms tagged 0 stayed where the potentials put them, and those tagged 2 moved as one body. The undoped stacks' and crystalline oxides' values were calculated beforehand in the DFT code, with the same PAW files. A threshold shift is the vacuum step of a blank, which is the same stack with a layer of HfO₂, less this stack's. The blank's layer has as many cations as this one. What HSE06 adds to the blank is taken from a blank with eight. No cell was tested for whether bonds still join the silica to the hafnia.", "check_against_measurements": "At this dose the method failed its check. With La, Al and Y, mean shifts from the blank were 0.165 V off, where predicting no shift gives 0.166, though the three came out in the measured order. From the stack with no layer, which wasn't the check's zero, they were 0.05 V off. The measured values were interpolated or scaled from other doses, and the other elements and quantities are unchecked at this one. Measured with Mg alone, in other stacks: −0.2 V (Ritzenthaler et al., ICICDT 2015) and −0.5 V (Sato et al., VLSI Symposium 2008), both at unknown doses. No measured shift was compared for V.", "limits": "There is no silicon channel, gate metal or fixed charge, and the layer was put at the interface by hand. The potentials have no explicit long-range electrostatics. PET-MAD's energies favour large dipoles more than r²SCAN's do, so it probably exaggerates differences between layers. The slab's free faces can set its gap. The melt's height is fixed by an assumed volume for each oxide, which the added thickness mostly repeats.", "note": "This is one small glass. Its step scatters from glass to glass by 0.6 to 1.2 V, depending on the layer, so only the mean of many is a prediction. A state's shares are as the DFT code divides it among the atoms, and another division would give other shares.", "zero_of_the_shifts": "The blank only adds HfO₂ to HfO₂, which should shift nothing, yet its vacuum step lies 0.21 ± 0.05 V from that of the stack with no layer, for an unknown cause. So the zero of these shifts is unsure by about that much, and those from the blank were mostly more negative than the measured ones. This layer's mean shift is negative from the blank and positive from the stack with no layer, so the calculation doesn't show which way it moves a threshold.", "threshold_shift_of_all_cells_V": {"mean": -0.188, "standard_error": 0.069, "cells": 125, "mean_from_the_stack_with_no_layer": 0.022}, "r2SCAN": {"vacuum_step_hafnia_less_silica_eV": 0.077, "slab_gap_eV": 1.246, "highest_filled_state_shares": {"O": 0.96, "Si": 0.0, "Hf": 0.04, "V": 0.0, "Mg": 0.0}, "lowest_empty_state_shares": {"O": 0.25, "Si": 0.02, "Hf": 0.02, "V": 0.72, "Mg": 0.0}, "threshold_shift_V": -1.3, "largest_force_left_eV_per_angstrom": 0.062, "dopants": {"Mg": {"effective_coordination_number": 4.35, "oxygen_bond_angstrom": 2.031, "share_of_its_oxygens_on_Si": 0.43, "share_of_its_oxygens_on_Hf": 0.43}, "V": {"effective_coordination_number": 4.03, "oxygen_bond_angstrom": 1.747, "share_of_its_oxygens_on_Si": 0.33, "share_of_its_oxygens_on_Hf": 0.44}}, "Si_O_Si_bridges": 41, "oxygens_on_one_Si": 13, "O_O_bonds": 0}, "structure_from_the_learned_potentials": {"cell_angstrom": [10.5, 10.5, 28.0], "elements": "O O Si O Si O Si O O O O Si O Si O O Si O O O O O O Si O O O O Si O O O Si Si Si O O Si O O Si O Si O O Si Si O O Si O Si Si O Si Si O O O O O O O O O O O Si O O Si Si Hf O O Hf O Hf Hf O O O O O O Hf O Hf O O O O O Hf Hf O Hf Hf O O Hf Hf O O Hf Hf Hf O O Hf O Hf O O O O O O Hf Hf O O O Hf O Hf O O O O O O O O O O O O Hf O O O Hf Hf O O V O V O O O Mg Mg O", "tags": "11100011000100101010111111001111011110100100110001010000101110011011010122222211221222221121222212211121121121211122221212121121112111112112112111111111111", "positions_angstrom": [[7.465, 4.466, 10.69], [3.007, 6.538, 9.965], [2.495, 3.077, 11.278], [10.055, 2.446, 9.078], [4.059, 4.326, 6.128], [10.076, 6.903, 7.92], [2.822, 7.265, 11.517], [10.424, 0.532, 16.693], [9.13, 8.247, 6.042], [6.52, 6.773, 7.883], [8.006, 0.011, 5.974], [4.763, 9.268, 10.645], [5.602, 4.932, 6.063], [1.937, 6.441, 5.82], [3.108, 3.534, 12.653], [5.473, 0.71, 6.711], [9.032, 3.361, 14.209], [7.048, 4.171, 8.115], [8.248, 7.789, 9.63], [9.766, 10.467, 7.826], [9.356, 0.668, 10.437], [5.689, 8.104, 10.068], [3.743, 9.821, 9.508], [2.899, 0.671, 9.441], [5.058, 4.934, 9.695], [9.526, 6.01, 11.095], [3.003, 5.303, 5.282], [2.064, 6.485, 7.446], [0.277, 8.924, 12.745], [9.108, 3.9, 12.662], [2.561, 4.016, 9.982], [8.446, 1.865, 14.346], [3.913, 1.186, 6.555], [9.6, 7.524, 10.502], [6.399, 4.008, 9.607], [3.872, 8.52, 11.716], [3.39, 1.105, 13.942], [9.46, 9.825, 6.336], [7.492, 5.98, 12.858], [7.665, 1.368, 8.168], [1.809, 9.397, 6.078], [0.617, 7.706, 9.819], [6.841, 5.403, 7.06], [6.835, 9.361, 8.087], [9.57, 8.601, 11.698], [0.211, 1.616, 10.392], [6.793, 7.977, 8.942], [0.389, 10.054, 5.553], [3.007, 0.001, 5.845], [5.229, 1.681, 11.187], [3.948, 2.685, 5.836], [3.522, 5.088, 9.214], [1.074, 7.456, 8.281], [0.328, 6.162, 5.516], [9.141, 1.09, 8.843], [9.542, 6.713, 6.394], [5.55, 0.091, 11.168], [3.537, 4.511, 7.609], [5.924, 2.478, 9.974], [5.356, 2.326, 12.615], [0.974, 2.556, 11.444], [3.166, 1.264, 8.0], [1.465, 8.93, 7.641], [3.51, 1.72, 10.707], [1.507, 8.007, 12.15], [2.218, 7.992, 5.316], [10.372, 8.252, 14.193], [8.396, 5.111, 11.846], [8.254, 5.712, 6.28], [1.375, 0.59, 9.86], [6.946, 0.243, 7.217], [3.681, 10.321, 14.91], [9.861, 8.713, 22.28], [2.857, 2.216, 20.711], [8.106, 4.62, 22.707], [8.11, 0.806, 21.192], [9.856, 2.218, 20.708], [4.608, 0.806, 21.195], [1.584, 10.077, 17.524], [3.296, 9.023, 18.198], [2.858, 7.464, 20.695], [1.109, 9.858, 22.712], [6.352, 8.726, 17.407], [8.112, 9.862, 22.713], [9.86, 4.936, 20.892], [6.36, 8.714, 22.284], [6.358, 10.19, 20.903], [1.111, 6.051, 21.175], [5.304, 3.64, 17.956], [8.141, 0.86, 19.074], [4.606, 9.861, 22.718], [1.52, 6.114, 15.116], [9.864, 7.464, 20.692], [2.86, 3.469, 22.293], [6.359, 3.472, 22.288], [8.107, 2.176, 22.664], [2.727, 6.954, 18.358], [9.858, 3.47, 22.29], [9.861, 10.19, 20.896], [4.598, 6.322, 19.005], [6.854, 5.878, 14.732], [4.443, 4.782, 16.654], [4.61, 2.174, 22.668], [0.967, 8.183, 17.208], [6.413, 6.942, 18.455], [1.109, 0.805, 21.19], [9.821, 1.664, 18.397], [8.436, 3.331, 18.427], [1.109, 7.415, 22.651], [9.783, 4.908, 18.606], [1.11, 4.614, 22.708], [1.214, 4.209, 16.159], [8.046, 4.354, 15.03], [10.08, 5.472, 16.714], [6.359, 4.937, 20.887], [8.112, 7.422, 22.646], [6.354, 2.216, 20.708], [2.861, 4.934, 20.894], [3.326, 6.907, 14.536], [8.11, 6.054, 21.173], [5.253, 10.251, 15.306], [4.611, 4.618, 22.709], [4.868, 0.931, 19.046], [2.859, 8.712, 22.283], [8.26, 7.385, 15.784], [4.915, 10.285, 17.512], [1.105, 2.171, 22.665], [0.452, 3.326, 17.859], [3.033, 3.546, 15.35], [2.633, 4.982, 17.496], [6.361, 7.467, 20.694], [4.872, 5.437, 14.651], [7.948, 9.955, 15.085], [3.764, 6.9, 16.528], [1.01, 0.668, 19.04], [3.102, 0.358, 16.391], [4.613, 7.421, 22.646], [3.062, 8.906, 14.526], [6.559, 2.312, 18.614], [2.859, 10.189, 20.899], [6.428, 1.123, 17.031], [6.283, 5.881, 16.812], [4.61, 6.053, 21.173], [10.438, 7.232, 15.807], [0.97, 6.072, 19.075], [3.244, 6.225, 12.648], [4.036, 2.738, 14.047], [0.405, 10.466, 13.119], [7.073, 8.668, 15.644], [5.376, 2.786, 15.032], [0.044, 3.302, 14.826], [8.148, 6.123, 18.998], [6.736, 1.257, 15.099], [9.83, 0.498, 14.68], [6.084, 7.902, 14.536]]}, "structure_after_r2SCAN": {"cell_angstrom": [10.5, 10.5, 28.0], "elements": "O O Si O Si O Si O O O O Si O Si O O Si O O O O O O Si O O O O Si O O O Si Si Si O O Si O O Si O Si O O Si Si O O Si O Si Si O Si Si O O O O O O O O O O O Si O O Si Si Hf O O Hf O Hf Hf O O O O O O Hf O Hf O O O O O Hf Hf O Hf Hf O O Hf Hf O O Hf Hf Hf O O Hf O Hf O O O O O O Hf Hf O O O Hf O Hf O O O O O O O O O O O O Hf O O O Hf Hf O O V O V O O O Mg Mg O", "tags": "11100011000100101010111111001111011110100100110001010000101110011011010122222211221222221121222212211121121121211122221212121121112111112112112111111111111", "positions_angstrom": [[7.504, 4.108, 10.69], [3.053, 6.395, 9.937], [2.57, 2.913, 11.355], [10.055, 2.446, 9.078], [4.059, 4.326, 6.128], [10.076, 6.903, 7.92], [3.001, 7.015, 11.516], [10.732, -0.09, 16.577], [9.13, 8.247, 6.042], [6.52, 6.773, 7.883], [8.006, 0.011, 5.974], [4.698, 9.173, 10.564], [5.602, 4.932, 6.063], [1.937, 6.441, 5.82], [3.162, 3.204, 12.771], [5.473, 0.71, 6.711], [9.305, 2.83, 14.007], [7.048, 4.171, 8.115], [8.234, 7.754, 9.678], [9.766, 10.467, 7.826], [9.377, 0.639, 10.424], [5.644, 8.01, 10.03], [3.735, 9.736, 9.382], [2.888, 0.585, 9.398], [5.119, 4.846, 9.707], [9.533, 5.734, 10.883], [3.003, 5.303, 5.282], [2.064, 6.485, 7.446], [0.471, 8.442, 12.77], [9.288, 3.498, 12.488], [2.683, 3.87, 10.063], [8.764, 1.309, 14.149], [3.913, 1.186, 6.555], [9.604, 7.322, 10.486], [6.408, 3.871, 9.575], [3.735, 8.485, 11.611], [3.74, 0.585, 13.795], [9.46, 9.825, 6.336], [7.737, 5.591, 12.852], [7.665, 1.368, 8.168], [1.809, 9.397, 6.078], [0.619, 7.656, 9.824], [6.841, 5.403, 7.06], [6.835, 9.361, 8.087], [9.652, 8.213, 11.826], [0.239, 1.576, 10.356], [6.793, 7.977, 8.942], [0.389, 10.054, 5.553], [3.007, 0.001, 5.845], [5.249, 1.546, 11.052], [3.948, 2.685, 5.836], [3.577, 4.964, 9.244], [1.074, 7.456, 8.281], [0.328, 6.162, 5.516], [9.141, 1.09, 8.843], [9.542, 6.713, 6.394], [5.56, -0.041, 11.062], [3.537, 4.511, 7.609], [5.838, 2.343, 9.786], [5.478, 2.235, 12.44], [1.033, 2.426, 11.447], [3.166, 1.264, 8.0], [1.465, 8.93, 7.641], [3.526, 1.546, 10.695], [1.573, 7.364, 12.19], [2.218, 7.992, 5.316], [10.599, 7.859, 14.261], [8.545, 4.755, 11.749], [8.254, 5.712, 6.28], [1.36, 0.533, 9.776], [6.946, 0.243, 7.217], [3.98, 9.786, 14.775], [10.192, 7.925, 22.168], [3.189, 1.428, 20.599], [8.438, 3.832, 22.594], [8.441, 0.018, 21.079], [10.187, 1.43, 20.596], [4.94, 0.018, 21.082], [1.895, 9.443, 17.368], [3.592, 8.41, 18.084], [3.189, 6.676, 20.582], [1.44, 9.07, 22.6], [6.659, 8.09, 17.32], [8.444, 9.074, 22.6], [10.191, 4.148, 20.78], [6.691, 7.927, 22.172], [6.689, 9.402, 20.79], [1.442, 5.263, 21.062], [5.606, 2.942, 17.872], [8.476, 0.131, 18.95], [4.937, 9.073, 22.605], [1.837, 5.558, 14.964], [10.196, 6.676, 20.58], [3.191, 2.681, 22.18], [6.69, 2.684, 22.175], [8.438, 1.388, 22.551], [3.011, 6.348, 18.306], [10.189, 2.682, 22.178], [10.192, 9.402, 20.784], [4.914, 5.59, 18.859], [7.095, 5.261, 14.699], [4.731, 4.191, 16.687], [4.942, 1.386, 22.556], [1.278, 7.526, 17.153], [6.731, 6.303, 18.392], [1.44, 0.017, 21.078], [10.14, 0.987, 18.326], [8.754, 2.635, 18.372], [1.44, 6.627, 22.538], [10.096, 4.243, 18.482], [1.441, 3.826, 22.596], [1.507, 3.599, 16.016], [8.301, 3.746, 14.896], [10.388, 4.868, 16.609], [6.69, 4.149, 20.774], [8.443, 6.634, 22.533], [6.686, 1.429, 20.595], [3.192, 4.146, 20.782], [3.685, 6.346, 14.499], [8.441, 5.267, 21.06], [5.55, 9.675, 15.154], [4.942, 3.83, 22.596], [5.217, 0.211, 18.943], [3.19, 7.924, 22.17], [8.552, 6.779, 15.701], [5.21, 9.652, 17.365], [1.436, 1.383, 22.552], [0.735, 2.665, 17.67], [3.365, 2.915, 15.372], [2.871, 4.429, 17.372], [6.692, 6.679, 20.581], [5.125, 4.753, 14.618], [8.214, 9.353, 14.982], [4.085, 6.329, 16.477], [1.328, -0.054, 18.925], [3.403, -0.206, 16.266], [4.944, 6.633, 22.533], [3.345, 8.352, 14.455], [6.885, 1.618, 18.524], [3.19, 9.401, 20.786], [6.75, 0.477, 16.915], [6.589, 5.239, 16.748], [4.941, 5.265, 21.061], [10.778, 6.624, 15.724], [1.28, 5.371, 18.983], [3.776, 6.035, 12.507], [4.338, 2.243, 13.987], [0.739, 9.977, 13.066], [7.368, 8.047, 15.574], [5.703, 2.097, 14.889], [0.322, 2.84, 14.602], [8.443, 5.408, 18.882], [7.093, 0.62, 14.997], [10.102, -0.094, 14.608], [6.281, 7.272, 14.553]]}, "run_times": ["melt and quench of 2 cells with the learned potential PET-MAD, 64 runs (155 atoms): 1,816 to 5,618 s each on 4 vCPUs (AMD EPYC, Intel Xeon).", "r²SCAN relaxation, 128 runs (155 atoms): 90 to 798 s each on 16 vCPUs (AMD EPYC, Intel Xeon).", "HSE06 single point, 4 runs (155 atoms): 434 to 780 s each on 16 vCPUs (AMD EPYC)."]}